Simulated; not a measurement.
{"formula": "SnGeS3", "space_group": "P2_1/c", "property": "point defect", "of": {"defect": "In on Sn's site"}, "method": {"name": "r²SCAN+rVV10 supercell at one k-point, searched from several starting structures in PBEsol, corrected for its size, and set against HSE06's band edges", "program": "VASP 6.6.1, with our DFT code for the band edges and the permittivity, and pydefect 0.10.1 for the correction", "known_error": "Twenty donors' levels were 0.15 eV from measured ones on average, but the seven deeper than 0.1 eV were 0.4 off and the worst 1.4, and localised holes were up to 0.8 eV too deep; formation energies were 0.5 eV off for Schottky and Frenkel pairs, nearly all in halides, and a like calculation of neutral oxygen vacancies was 0.8 eV off."}, "notes": ["Charges from +1 to −1 were calculated, in a supercell of 60 atoms whose images lie 10.1 Å apart. There, at one mean-value k-point, away from Γ, VASP relaxed nine defect structures with PBEsol, and then, with r²SCAN+rVV10, the best at each charge that the defect held. A relaxation stops, often at its first step in the second functional, once it is predicted to gain under 4 meV more in the first or 8 meV in the second, and that gain is counted. One that runs out of steps may have up to 50 meV left. The size correction (after Kumagai and Oba) uses a static permittivity of 9 to 57 by axis.", "The remaining notes are on the crystal's structure and ground state.", "The gap in r²SCAN+rVV10 is typically 20 to 30% too narrow, by our tests."], "caution": "Some of these results are doubtful; see the notes after them.", "values": {"host_band_gap_eV": 2.17, "stable_charges": [1, 0, -1], "transition_levels": [{"charges": "+1/0", "above_valence_band_eV": 0.76, "below_conduction_band_eV": 1.4}, {"charges": "0/-1", "above_valence_band_eV": 0.87, "below_conduction_band_eV": 1.3, "kind": "hole localised at the defect"}], "formation_energy_with_fermi_level_at_valence_band_top_eV": {"+1": 0.15, "0": 0.91, "-1": 1.78}, "formation_energy_with_fermi_level_in_mid_gap_eV": 0.7, "growth_for_these_energies": {"favours_the_defect": "most", "chemical_potentials_from_elements_at_0_K_eV": {"In": -1.08, "Sn": -0.47}, "in_equilibrium_with": ["solid InGeS₃ from our own calculations"]}, "unpaired_electrons": {"+1": 0, "0": 1, "-1": 0}}, "structure": {"cell": {"a": 7.312, "b": 10.14, "c": 6.849, "beta": 105.2}, "sites": [["Sn", "4e", 0.1234, 0.0802, 0.2743], ["Ge", "4e", 0.3177, 0.7093, 0.4966], ["S", "4e", 0.0529, 0.6769, 0.9196], ["S", "4e", 0.2225, 0.5054, 0.415], ["S", "4e", 0.4907, 0.2159, 0.6873]], "relaxed_in": "r²SCAN+rVV10", "starting_structure": "a measured one from the Crystallography Open Database"}, "ground_state": {"method": "r²SCAN+rVV10", "program": "our DFT code", "energy_above_hull_meV_per_atom": 0, "magnetic_order": "none"}, "notes_on_the_results": {"notes": ["Aligned by the mean electrostatic potential, HSE06's valence-band top lies 0.22 eV below r²SCAN+rVV10's, and its conduction-band bottom 0.28 eV above r²SCAN+rVV10's, whose gap is 1.67 eV with the supercell's settings. These values leave out spin–orbit coupling, which hardly changes the ground state's gap. Unless it is said below, a deep level stays put while those edges move, so its depth changes by that edge's shift.", "At the level (0/−1) the hole is localised on a single In (one with 5 S neighbours). Its energy is taken from the orbital that it empties, in the distorted cell with that orbital filled, since r²SCAN would spread it out, and moves with the valence-band top from r²SCAN to HSE06. In our tests holes that spread this far over their neighbours came out 0.2 to 0.3 eV too deep in a cell of the usual size.", "At a charge of −1, it has 7 S at 2.94 to 3.42 Å, where Sn had 6 S at 2.63 to 3.56 Å, and lies 0.3 Å off the site. At a charge of +1, it has 5 S at 2.48 to 2.78 Å, where Sn had 5 S at 2.63 to 2.93 Å, and lies 0.6 Å off the site. At a charge of 0 the defect has the localised hole. 48% of its orbital is on one In, with 15% in all on two S nearby. The In's 5 bonds to S, of 2.94 to 3.13 Å, shorten by between 0.12 and 0.30 Å. The In moves 0.42 Å relative to those neighbours.", "The following capture's numbers are only for information, and aren't settled, since the carrier is loosely trapped, and in GaN such a one's emission came out 0.8 eV too low. At a charge of 0 the defect can capture an electron from the conduction-band bottom, which frees 1.30 eV. The atoms then move, by 5.4 amu^½ Å in mass-weighted distance, and give 0.64 eV to phonons, so the emission peaks at 0.66 eV. Of that relaxation, 0.18 eV is the correction for the cell's size, mostly for the ions' polarisation beyond it. The motion and its forces are only those within the cell. By the forces that set off that motion, the phonons' mean energy is 22 meV, and so the Huang–Rhys factor is 30. That makes the band 0.28 eV wide at half its height in the cold, and 0.44 eV at 300 K. The two states' parabolas cross 0.17 eV up, which is the classical barrier to capture without light. Any error in HSE06's gap passes into these energies.", "With the Fermi level less than 0.39 eV below the conduction-band bottom its energy is below zero, so it would form until it had pushed the Fermi level back.", "The charge 0 is stable by only 0.05 eV, which is within this method's error, so it may not be stable at all. Only the nearest neighbours are listed, so longer bonds may be left out.", "The remaining notes are on the crystal's structure and ground state.", "Learned potentials relaxed some other structures of this formula and put them higher, and DFT didn't calculate them, so one may still be lower."]}, "run_times": {"this_property": ["Our DFT code, r²SCAN single point (20 atoms, 20 k-points): 8 s on 4 vCPUs (AMD EPYC).", "Our DFT code, r²SCAN single point (20 atoms, 90 k-points): 15 s on 16 vCPUs (AMD EPYC).", "Our DFT code, r²SCAN single point with band energies, 2 runs (20 atoms, 20 k-points): 9 s (bands at 30 k-points) and 16 s (bands at 78 k-points) on 16 vCPUs (AMD EPYC).", "Our DFT code, r²SCAN single point with band energies (20 atoms, 20 k-points, bands at 10 k-points): 10 s on 4 vCPUs (AMD EPYC).", "Our DFT code, HSE06 single point with band energies (20 atoms, 24 k-points, bands at 2 k-points): 2.1 min on 32 vCPUs (AMD EPYC).", "Our DFT code, r²SCAN single point with band energies (20 atoms, 40 k-points, bands at 4 k-points): 20 s on 4 vCPUs (AMD EPYC).", "Our DFT code, r²SCAN DFPT Γ-point phonons, permittivity and Born charges with their ground state (20 atoms, 32 k-points, further k-points of its own for the field's response): 88 s on 16 vCPUs (AMD EPYC).", "Our DFT code, r²SCAN DFPT Γ-point phonons with their ground state (20 atoms, 120 k-points): 2.5 min on 16 vCPUs (AMD EPYC).", "pydefect, finite-size charge corrections, 15 runs: 2 to 4 s each on 4 vCPUs (AMD EPYC), summing to 41 s.", "Its runs, timed or not, include those on the perfect crystal, and any on an element, but not those behind its hull of competing phases."]}}